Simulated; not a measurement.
{"formula": "HfO2", "space_group": "P2_1/c", "property": "pair of antisites", "of": {"defect": "Hf and O on each other's sites", "ends_as": "another defect, in which an exchanged atom lies far from the site that it was given", "charge": 0}, "method": {"name": "r²SCAN supercell, relaxed in a fixed cell", "program": "dft", "known_error": "It wasn't checked against measurement; in seven tests a larger cell changed it by up to 0.34 eV, and may change it by more where the two atoms aren't neighbours or leave their sites."}, "notes": ["Two nearby atoms of unlike elements, from among Hf and O, were exchanged in a supercell of 96 atoms that repeats every 10.6 Å, and all atoms were relaxed in the fixed cell.", "Only the neutral defect was calculated, though in a crystal with a gap a charged one may cost less.", "An element's sites are numbered in the order in which the structure lists them.", "The values leave out spin–orbit coupling.", "The remaining notes are on the crystal's structure and ground state.", "The gap in r²SCAN is typically 20 to 30% too narrow, by our tests."], "caution": "Some of these results are doubtful; see the notes after them.", "structure": {"cell": {"a": 5.114, "b": 5.181, "c": 5.296, "beta": 99.49}, "sites": [["Hf", "4e", 0.2238, 0.0419, 0.2919], ["O", "4e", 0.0521, 0.7424, 0.5214], ["O", "4e", 0.4302, 0.1665, 0.6558]], "relaxed_in": "r²SCAN", "starting_structure": "a measured one from the Crystallography Open Database"}, "values": {"energy_to_exchange_two_nearby_atoms_eV": 17.83}, "ground_state": {"method": "r²SCAN", "program": "dft", "energy_above_hull_meV_per_atom": 0, "magnetic_order": "none"}, "notes_on_the_results": {"notes": ["The cheapest pair that stays exchanged is Hf–O1 (4.32 Å), whose exchange takes 17.83 eV.", "The exchanged O ends 2.0 Å and the exchanged Hf ends 1.6 Å from the site that it was given, so the energy is that of what the swap turns into, and not of a plain pair of antisites. The distances that shorten by 0.4 Å or more, to under 3.6 Å, are 1 Hf–O from 2.65 to 1.98 Å, 1 Hf–Hf from 3.42 to 3.01 Å, 1 Hf–O from 3.63 to 2.08 Å, 1 Hf–Hf from 3.84 to 3.03 Å, 2 Hf–O from 2.96 to 2.13 Å, 1 Hf–Hf from 4.42 to 3.12 Å and 32 more, which may include new bonds. Besides, 4 O and 1 Hf move by 0.8 to 2.2 Å.", "The crystal's gap in r²SCAN is 4.59 eV, and the swap leaves 2.0 electrons in it, about 0.7 eV above the valence band, and 2.0 electrons in it, about 3.1 eV above the valence band, and 2.0 empty states in it, about 4.2 eV above the valence band. Further filled levels lie up to about 0.2 eV above the valence band.", "A learned potential (PET-OMat) gave DFT its first guesses, and looked for other minima only for other pairs. Also relaxed: Hf–O2 (3.57 Å), 0.24 eV higher. Hf–O2 (2.14 Å), Hf–O1 (2.16 Å), Hf–O2 (2.04 Å), Hf–O1 (2.24 Å), Hf–O2 (2.05 Å), Hf–O1 (2.14 Å), Hf–O2 (3.75 Å), Hf–O1 (4.24 Å), Hf–O2 (3.71 Å), Hf–O1 (4.02 Å) and Hf–O2 (3.92 Å) don't count, since on relaxing one of the two atoms goes back to its own site, or to another site of its element, or a like atom takes the site that it left. Hf–O1 (3.84 Å), Hf–O1 (3.97 Å), Hf–O1 (4.36 Å) and Hf–O2 (3.73 Å) don't count, since in that potential one of the two atoms goes back to its own site. The relaxation kept any symmetry that the pair has, which may be all that stops its atoms from going back."]}, "run_times": {"this_property": ["The learned potential PET-OMat, relaxations of a supercell with an antisite pair, 2 runs (96 atoms): 1.9 min (6 defect positions) and 2.8 min (11 defect positions) on 16 vCPUs (AMD EPYC).", "r²SCAN relaxation in a fixed cell, 15 runs (96 atoms, 6 k-points): from 3.3 min (6 steps) to 36 min (23 steps) on 16 vCPUs, summing to 4.4 h.", "r²SCAN single point, 29 runs (96 atoms): from 1.9 min (6 k-points, spin-polarised) to 7.8 min (20 k-points) on 16 vCPUs, summing to 1.8 h.", "r²SCAN single point, 2 runs (12 atoms): 7 s (48 k-points) and 12 s (160 k-points) on 4 vCPUs (AMD EPYC).", "Together these used 100 vCPU-hours.", "Its runs, timed or not, include those on the perfect crystal."]}}